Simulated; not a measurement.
{"formula": "MnS2", "space_group": "Pa-3", "property": "band gap", "method": {"name": "HSE06, without phonons or spin–orbit coupling", "program": "dft", "known_error": "In our tests on eight chalcogenides of divalent manganese, HSE06 missed the measured gap by 0.3 eV on average, and was about 1 eV too narrow in the one oxide."}, "notes": ["Whether the gap is direct is judged in the zone of the magnetic cell, which is twice as large as the crystal's primitive cell and folds its bands.", "The remaining notes are on the crystal's structure and ground state.", "A real form can lie above another if it is made at high pressure or temperature. DFT can also misrank two forms, as r²SCAN puts rutile above anatase, and hcp Co above bcc.", "r²SCAN can choose the wrong magnetic order, or give one to a crystal that really has none."], "caution": "The crystal's structure or ground state is in some doubt; see the notes after the results.", "structure": {"cell": {"a": 6.056}, "sites": [["Mn", "4a", 0, 0, 0], ["S", "8c", 0.4004, 0.4004, 0.4004]], "relaxed_in": "r²SCAN", "starting_structure": "a measured one from the Crystallography Open Database"}, "values": {"band_gap_eV": 2.21, "gap_type": "indirect", "least_direct_gap_eV": 2.4}, "measured": ["Measured: band gap 2.0 eV (approximate value quoted from Zhou et al.)."], "ground_state": {"method": "r²SCAN", "program": "dft", "energy_above_hull_meV_per_atom": 64, "band_gap_eV": 1.08, "magnetic_order": "antiferromagnetic"}, "notes_on_the_results": {"notes": ["The remaining notes are on the crystal's structure and ground state.", "The crystal lies 64 meV per atom above another structure of this formula, one built by analogy with a form of VS₂, in space group P-3m1.", "In its magnetic order, a distortion shifts atoms by up to 0.02 Å, which is averaged out in the structure that is given."]}, "run_times": {"this_property": ["HSE06 single point with band energies (24 atoms, 18 k-points, bands at 8 k-points, spin-polarised): 3.0 min on 16 vCPUs (AMD EPYC)."]}}